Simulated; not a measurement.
{"formula": "CdS", "space_group": "P6_3mc", "property": "self-trapping of a carrier as a small polaron", "of": {"carrier": "electron"}, "method": {"name": "r²SCAN+rVV10 supercell at one k-point, searched from several distortions in PBEsol, with the carrier's self-interaction avoided by taking its energy from an orbital of the distorted, neutral cell and its forces from a run with a twentieth of it", "program": "VASP 6.6.1, with our DFT code for the permittivities", "known_error": "In 34 cases in oxides and halides, of which only three were free holes, it agreed with measurement on whether a carrier traps itself."}, "notes": ["A starting distortion around a single atom was calculated for Cd, and for no other element.", "The remaining notes are on the crystal's structure and ground state.", "The gap in r²SCAN+rVV10 is typically 20 to 30% too narrow, by our tests."], "values": {"trapping_energy_eV": 0.0}, "structure": {"cell": {"a": 4.145, "c": 6.733}, "sites": [["Cd", "2b", "1/3", "2/3", 0], ["S", "2b", "1/3", "2/3", 0.377]], "relaxed_in": "r²SCAN+rVV10", "starting_structure": "a measured one from the Crystallography Open Database"}, "ground_state": {"method": "r²SCAN+rVV10", "program": "our DFT code", "energy_above_hull_meV_per_atom": 0, "magnetic_order": "none"}, "notes_on_the_results": {"notes": ["The supercell has 48 atoms, and its images lie 10.7 Å apart. In that cell, at one mean-value k-point, away from Γ, VASP relaxed two starting distortions with PBEsol, in which none bound the electron, and then the likeliest of them with r²SCAN+rVV10. In r²SCAN+rVV10, at that k-point, the undistorted cell's lowest empty orbital is 57% on S and 43% on Cd, counting only what lies within spheres about the atoms, which would miss much of it if it is s-like.", "No self-trapped electron was found. From the likeliest starting structure it spread too far to count as localised in both functionals, even when the forces that it exerts on the atoms were artificially increased. So the trapping energy is given as 0. A large polaron, wider than the cell, isn't ruled out."]}, "run_times": {"this_property": ["Our DFT code, r²SCAN single point, 2 runs (4 atoms): 6 s (144 k-points) and 8 s (486 k-points) on 4 vCPUs (AMD EPYC).", "Our DFT code, r²SCAN single point with band energies, 2 runs (4 atoms, 144 k-points): 5 s (bands at 3 k-points) and 6 s (bands at 64 k-points) on 4 vCPUs (AMD EPYC).", "Our DFT code, r²SCAN DFPT Γ-point phonons, permittivity and Born charges with their ground state (4 atoms, 196 k-points, 600-point k-mesh for the density and further k-points of its own for the field's response): 61 s on 4 vCPUs (AMD EPYC)."]}}